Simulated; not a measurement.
{"formula": "LiGaTe2", "space_group": "I-42d", "property": "effective masses", "method": {"name": "r²SCAN+rVV10 without spin–orbit coupling or phonons, as the bare bands' conductivity masses, averaged over each edge's carriers at 300 K", "program": "The DFT code and BoltzTraP2 26.3.1", "known_error": "In our tests against HSE06 with spin–orbit coupling, r²SCAN's mean masses were 8% off for the electrons of 12 semiconductors and 13% off for the holes of nine, which were mostly too light."}, "notes": ["A carrier's mass is the harmonic mean over directions.", "The distance to the next band is the least at one k-point, among the states within 0.1 eV of the edge.", "Spin–orbit coupling on its heavy atoms can change the masses markedly.", "Coordinates of k are in the reciprocal axes of the conventional cell.", "The remaining notes are on the crystal's structure and ground state.", "The gap in r²SCAN+rVV10 is typically 20 to 30% too narrow, by our tests.", "With spin–orbit coupling a gap in r²SCAN+rVV10 is usually too narrow, so it needn't be nearer the real one than the gap without."], "values": {"electron_mass_mₑ": 0.61, "electron_masses_by_direction_mₑ": {"in the ab plane": 0.64, "along c": 0.55}, "electron_density_of_states_mass_mₑ": 1.0, "effective_density_of_conduction_states_at_300_K_per_cm3": 2.6e+19, "conduction_bottom_at": "zone-boundary point k = (0, 0, 1)", "distance_to_the_next_conduction_band_eV": 0.0, "hole_mass_mₑ": 0.57, "hole_masses_by_direction_mₑ": {"in the ab plane": 0.67, "along c": 0.44}, "hole_density_of_states_mass_mₑ": 0.55, "effective_density_of_valence_states_at_300_K_per_cm3": 1e+19, "valence_top_at": "Γ", "distance_to_the_next_valence_band_eV": 0.13}, "structure": {"cell": {"a": 6.335, "c": 11.754}, "sites": [["Li", "4a", 0, 0, 0], ["Ga", "4b", 0, 0, 0.5], ["Te", "8d", 0.2654, 0.25, 0.125]], "relaxed_in": "r²SCAN+rVV10", "starting_structure": "a calculated one from the Materials Project"}, "ground_state": {"method": "r²SCAN+rVV10", "program": "dft", "energy_above_hull_meV_per_atom": 0, "magnetic_order": "none"}, "run_times": {"this_property": ["r²SCAN+rVV10 single point with band energies, 7 runs (8 atoms, 36 k-points): from 6 s (bands at 30 k-points) to 2.0 min (bands at 257 k-points) on 4 vCPUs, summing to 4.6 min.", "BoltzTraP2, band interpolation and Boltzmann transport (8 atoms, 5 bands, 685 irreducible k-points): 15 s on 4 vCPUs (AMD EPYC).", "Together these used 19 vCPU-minutes."]}}